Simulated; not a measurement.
{"series": "Capture at the levels of Ru_Zr in monoclinic ZrO₂", "what_changes": "the charge", "about": "These values are gathered from the members' own records, and the series may have further members that aren't given here. A pair of members is compared in the methods that have both. The methods disagree on it if two put it in opposite orders, each by more than any stated margin, and it's otherwise too close to tell if one is within that margin. Signs are counted likewise. A percentage is null where the mean size is within the margin. Agreement between methods doesn't show that they're right.", "quantities": [{"quantity": "the level above the valence band, in eV", "methods_and_checks": ["DFT, in supercells of 120 to 224 sites, with the screened hybrid HSE06, r²SCAN with 1/ε∞ of exact exchange (DD-r²SCAN), the middle-range hybrid HISS and plain r²SCAN. Each has its own band edges and its own curves, along the line between the two charges' minima. A small v is a vacancy. HSE06's levels passed their lab check, missing 55 measured ones, mostly in Si, Ge and GaN, by 0.13 eV on average (10% of the gap), while HISS's and r²SCAN's failed it. HSE06's differences within a host missed by 0.14 eV, nearly their own mean size, its only three in oxides were about 0.4 eV too shallow, and no gate oxide or silicon nitride was checked."], "members": [{"member": "(+2/+1)", "note": "Its own record has further notes.", "DD-r²SCAN": 0.68, "HISS": 0.58}, {"member": "(+1/0)", "HSE06": 1.91, "DD-r²SCAN": 2.28, "HISS": 2.13, "r²SCAN": 1.49}, {"member": "(0/-1)", "HSE06": 2.77, "DD-r²SCAN": 3.14, "HISS": 3.14, "r²SCAN": 2.25}, {"member": "(-1/-2)", "HSE06": 4.0, "DD-r²SCAN": 4.43, "HISS": 4.6, "r²SCAN": 3.31}, {"member": "(-2/-3)", "note": "-3 is never the stable charge. Its own record has further notes. It's outside the gap in r²SCAN.", "HSE06": 4.93, "DD-r²SCAN": 5.37, "HISS": 5.87, "r²SCAN": 4.18}]}, {"quantity": "the mean of the two charges' relaxation energies, in eV", "methods_and_checks": ["DFT, in supercells of 120 to 224 sites, with the screened hybrid HSE06, r²SCAN with 1/ε∞ of exact exchange (DD-r²SCAN), the middle-range hybrid HISS and plain r²SCAN. Each has its own band edges and its own curves, along the line between the two charges' minima. A small v is a vacancy. These missed their lab check: 20 in HSE06, mostly in GaN, were too large by 0.17 eV on average (53% of their mean), as an offset and not a factor, though changes within a host were good to 28%."], "members": [{"member": "(+2/+1)", "note": "Its own record has further notes. HSE06's, DD-r²SCAN's and r²SCAN's rest on an extended curve.", "HSE06": 1.31, "DD-r²SCAN": 1.34, "HISS": 1.37, "r²SCAN": 1.2}, {"member": "(+1/0)", "HSE06": 0.83, "DD-r²SCAN": 0.85, "HISS": 0.92, "r²SCAN": 0.72}, {"member": "(0/-1)", "HSE06": 0.85, "DD-r²SCAN": 0.88, "HISS": 0.94}, {"member": "(-1/-2)", "HSE06": 0.9, "DD-r²SCAN": 0.91, "HISS": 0.96, "r²SCAN": 0.83}, {"member": "(-2/-3)", "note": "-3 is never the stable charge. Its own record has further notes. HSE06's, DD-r²SCAN's, HISS's and r²SCAN's rest on an extended curve."}]}, {"quantity": "the classical barrier to capturing an electron, in eV, where the level is in the gap and the curves give one under 2.5", "methods_and_checks": ["DFT, in supercells of 120 to 224 sites, with the screened hybrid HSE06, r²SCAN with 1/ε∞ of exact exchange (DD-r²SCAN), the middle-range hybrid HISS and plain r²SCAN. Each has its own band edges and its own curves, along the line between the two charges' minima. A small v is a vacancy. These missed their lab check: half of 16 in HSE06 were 0.12 to 2.3 eV where the measured activation energy is under 0.09, so a high one doesn't show that the real capture is slow."], "members": [{"member": "(+2/+1)", "note": "Its own record has further notes. HSE06's is over 2.5."}, {"member": "(+1/0)", "note": "HSE06's and r²SCAN's rest on an extended curve."}, {"member": "(0/-1)", "note": "DD-r²SCAN's and r²SCAN's rest on an extended curve."}, {"member": "(-1/-2)", "HSE06": 0.06, "r²SCAN": 0.0}, {"member": "(-2/-3)", "note": "-3 is never the stable charge. Its own record has further notes. DD-r²SCAN's rests on an extended curve."}]}, {"quantity": "the classical barrier to capturing a hole, in eV, where the level is in the gap and the curves give one under 2.5", "methods_and_checks": ["DFT, in supercells of 120 to 224 sites, with the screened hybrid HSE06, r²SCAN with 1/ε∞ of exact exchange (DD-r²SCAN), the middle-range hybrid HISS and plain r²SCAN. Each has its own band edges and its own curves, along the line between the two charges' minima. A small v is a vacancy. These missed their lab check: half of 16 in HSE06 were 0.12 to 2.3 eV where the measured activation energy is under 0.09, so a high one doesn't show that the real capture is slow."], "members": [{"member": "(+2/+1)", "note": "Its own record has further notes. DD-r²SCAN's and r²SCAN's rest on an extended curve.", "DD-r²SCAN": 0.06, "HISS": 0.09}, {"member": "(+1/0)"}, {"member": "(0/-1)", "note": "HSE06's, DD-r²SCAN's, HISS's and r²SCAN's rest on an extended curve."}, {"member": "(-1/-2)", "note": "HSE06's is over 2.5. r²SCAN's rests on an extended curve."}, {"member": "(-2/-3)", "note": "-3 is never the stable charge. Its own record has further notes. HSE06's is not found, as too few points count."}]}]}